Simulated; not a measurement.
{"formula": "AgCuS", "space_group": "Pnma", "property": "point defect", "of": {"defect": "Sr on Ag's site"}, "method": {"name": "r²SCAN supercell at one k-point, searched from several starting structures in PBEsol, corrected for its size, and set against HSE06's band edges", "program": "VASP 6.6.1, with our DFT code for the band edges and the permittivity, and pydefect 0.10.1 for the correction"}, "notes": ["Charges from +1 to −1 were calculated, in a supercell of 48 atoms whose images lie 10.3 Å apart. There, at one mean-value k-point, away from Γ, VASP relaxed eleven defect structures with PBEsol, and then, with r²SCAN, the best at each charge that the defect held. A relaxation stops, often at its first step in the second functional, once it is predicted to gain under 4 meV more in the first or 8 meV in the second, and that gain is counted. One that runs out of steps may have up to 50 meV left. The size correction (after Kumagai and Oba) uses a static permittivity of 12 to 22 by axis.", "Only the nearest neighbours are listed, so longer bonds may be left out.", "The remaining notes are on the crystal's structure and ground state.", "A measured crystal that otherwise matches it is reported with a distortion to a lower symmetry, which the calculated one lacks.", "r²SCAN puts Cu's and Ag's filled d levels too high, so such a compound's gap is typically 0.6 to 1.1 eV too narrow, and can close."], "caution": "Some of these results are doubtful; see the notes after them.", "structure": {"cell": {"a": 8.156, "b": 3.98, "c": 6.577}, "sites": [["Ag", "4c", 0.0127, 0.25, 0.1787], ["Cu", "4c", 0.24, 0.25, 0.8015], ["S", "4c", 0.2268, 0.25, 0.4519]], "relaxed_in": "r²SCAN", "starting_structure": "a measured one from the Crystallography Open Database"}, "values": {"stable_charges": null, "transition_levels": null, "formation_energy_with_fermi_level_at_valence_band_top_eV": null, "formation_energy_with_fermi_level_in_mid_gap_eV": null}, "ground_state": {"method": "r²SCAN", "program": "our DFT code", "energy_above_hull_meV_per_atom": 17, "magnetic_order": "none"}, "notes_on_the_results": {"notes": ["The band edges are HSE06's, by our DFT code, 1.2 eV apart. Aligned by the mean electrostatic potential, HSE06's valence-band top lies 0.68 eV below r²SCAN's, and its conduction-band bottom 0.12 eV below r²SCAN's, whose gap is 0.66 eV with the supercell's settings. Unless it is said below, a deep level stays put while those edges move, so its depth changes by that edge's shift.", "The defect's levels aren't settled, since at a charge of −1 the whole cell rearranged. Started from the same rearrangement, the perfect supercell gains nothing that matters in PBEsol, so the rearrangement is the defect's own, and reaches too far for this cell.", "The study goes on without counting those runs of the defect, so none of the numbers below is settled. That leaves no calculated state at a charge of −1, though one there may be stable. It may lie far lower, so any formation energy below may be far too high, and any charge beyond those that were calculated is a guess. As the Fermi level rises through the gap, the defect's charge goes from +1 to 0. (+1/0) lies 1.01 eV above the valence-band top and 0.22 eV below the conduction-band bottom. At a charge of 0 the electron has a wide orbital made of the band's own states, so that electron's energy is counted from the conduction-band bottom, and moves with it from r²SCAN to HSE06.", "At a charge of +1, it has 6 S at 2.83 to 3.44 Å and 5 Cu at 3.11 to 3.36 Å, where Ag had 4 S at 2.49 to 3.27 Å and 5 Cu at 2.87 to 3.10 Å. At a charge of 0, with one unpaired electron and 43% of the atoms' spin on three Ag, two S and two Cu, it has 6 S at 2.88 to 3.44 Å and 4 Cu at 3.09 to 3.17 Å, where Ag had 4 S at 2.49 to 3.27 Å and 4 Cu at 2.87 to 2.95 Å, and lies 0.6 Å off the site.", "Formation energy, not settled: 1.87 eV with the Fermi level in mid-gap (1.26 eV at the valence-band top and 2.27 eV at the conduction-band bottom), under the conditions of growth that favour the defect most, with chemical potentials, counted from the elements at 0 K, of −4.51 eV for Sr and 0.00 eV for Ag, in equilibrium with elemental Ag, solid Cu₃S₂ (structure by analogy), solid CuS from our own calculations and solid SrS from the Materials Project. These energies put the crystal 17 meV per atom above its competing phases of other formulas, which is within the functional's error, so it is taken as level with them, which narrows the chemical potentials' range or fixes them.", "At a charge of 0 the defect can capture a hole from the valence-band top, which frees 1.01 eV. Its luminescence isn't settled, since its levels aren't, so these numbers are only for information. The atoms then move, by 6.0 amu^½ Å in mass-weighted distance, and give 0.17 eV to phonons, so the emission peaks at 0.84 eV. By the forces that set off that motion, the phonons' mean energy is 20 meV, and so the Huang–Rhys factor is 8.4. That makes the band 0.14 eV wide at half its height in the cold, and 0.22 eV at 300 K. The two states' parabolas cross 1.1 eV up, which is the classical barrier to capture without light. Any error in HSE06's gap passes into these energies.", "These further numbers aren't settled. A state at a charge of −1 isn't counted, since the whole cell rearranged. If it is counted, then by r²SCAN's own states, at +1, 0 and −1, (+1/−1) lies 0.25 eV below the conduction-band bottom.", "The remaining notes are on the crystal's structure and ground state.", "The crystal's relaxation began in space group Pmc2_1 with 12 atoms in the primitive cell, and ended within 0.03 Å of the higher symmetry of space group Pnma."], "on_the_method": {"known_error": "Twenty donors' levels were 0.15 eV from measured ones on average, but the seven deeper than 0.1 eV were 0.4 off and the worst 1.4; formation energies were 0.5 eV off for Schottky and Frenkel pairs, nearly all in halides, and a like calculation of neutral oxygen vacancies was 0.8 eV off."}}, "run_times": {"this_property": ["Our DFT code, r²SCAN single point (12 atoms, 54 k-points): 10 s on 4 vCPUs (AMD EPYC).", "Our DFT code, HSE06 single point with band energies (12 atoms, 72 k-points, bands at 2 k-points): 2.3 min on 16 vCPUs (AMD EPYC).", "Our DFT code, r²SCAN single point with band energies (12 atoms, 108 k-points, bands at 4 k-points): 13 s on 4 vCPUs (AMD EPYC).", "Our DFT code, r²SCAN DFPT Γ-point phonons, permittivity and Born charges with their ground state (12 atoms, 200 k-points, further k-points of its own for the field's response): 2.1 min on 16 vCPUs (AMD EPYC).", "pydefect, finite-size charge corrections, 12 runs: 3 to 4 s each on 4 vCPUs (AMD EPYC), summing to 46 s.", "Its runs, timed or not, include those on the perfect crystal, and any on an element, but not those behind its hull of competing phases."]}}